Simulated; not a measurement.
{"title": "On NiCl₂(10-14) with one added NiCl₂ unit, one Ni atom takes 2 CO", "sort": "ligand addition", "process": "A model of a step in thermal atomic layer etching. Materials and reagents are varied systematically, so this pair needn't be a known or workable etch.", "surface": "NiCl₂(10-14) with one added NiCl₂ unit. The reacting atom is the added Ni. As prepared it has 4 Cl as neighbours, of which 1 Cl is terminal. But the starting surface here is a rebuilt form that a search found, 0.07 eV below the prepared one in r²SCAN+rVV10, in which the Ni atom has moved 2.9 Å and has 4 Cl as neighbours.", "notation": "Each energy is that of its equation's right side less the left, so it's negative where energy is released. What isn't in square brackets is a gas.", "series": [{"series": "On chlorides, heavier halides and chlorinated surfaces, a metal atom takes 2 CO", "what_changes": "the surface", "here": "NiCl₂(10-14) with one added NiCl₂ unit"}, {"series": "On NiCl₂(10-14) with one added NiCl₂ unit, one Ni atom takes 2 of a neutral base", "what_changes": "the ligand", "here": "CO"}, {"series": "On NiCl₂(10-14) with one added NiCl₂ unit, one Ni atom takes one CO after another", "what_changes": "their number", "here": 2}], "method": {"slab": "The slab was cut from the crystal, at r²SCAN+rVV10's lattice, as a stoichiometric and nonpolar one whose ending the learned potential PET-MAD chose. Both its sides were relaxed in r²SCAN+rVV10 before its lowest atoms were held. One formula unit was then put on top, in the lowest place that the potential found, as a model of a rough surface. Its ions start in high spin, all parallel. The searches for lower electronic states keep that order, and no Hubbard U is used. For this record DFT relaxed all but the 18 held atoms of the slab's 75 (Ni₂₅Cl₅₀), in a periodic cell of 12.48 by 12.48 Å at 112° (1.44 nm²) that is 30 Å high.", "dft": "Plane-wave PAW DFT in our DFT code, with a cutoff of 570 eV (around which the plane waves fade out), the Γ point alone, Gaussian smearing of 0.02 eV and a dipole correction. Each gas is one molecule in a box, at the same cutoff. Structures were converged on r²SCAN+rVV10's own forces, to 0.03 eV/Å unless a doubt says otherwise, by our optimiser, in which a learned potential only chooses the next point. Each energy is then a single point with a search for lower electronic states, magnetic ones included. The values in HSE06-D3(BJ), rev-vdW-DF2, RPBE and ωB97M-V are such single points on r²SCAN+rVV10's structures, and not those methods' own minima or saddles. RPBE has no dispersion term, so can put a state that dispersion binds, as it does a large adsorbed molecule, far too high.", "search": "Each changed surface was searched with the potential PET-MAD-S 1.6, learned from r²SCAN without spin, with D3(BJ) added, in 384 to 576 relaxations from random starts, short hot dynamics, ligands placed anew and hops of anions. That potential was shown Mg in place of Ni, and Zn for the reacting atom, and in a second search Ni itself there, for low spin. The lowest forms were then annealed and ranked again by a second learned potential, for further starts. Only forms in which every ligand is whole and bonded to the reacting atom, and no other metal atom has moved by over 1.6 Å, were counted. Those counts include a deeper search, from new starts and with more moves of anions, for the surface with 2 CO on its Ni atom and the surface without its Ni atom and 2 Cl. The vacancy was also searched without the limit on moves, which gained 0.1 eV at most. More starts were then made from these states' forms and their relatives' (with other ligands, or more or fewer, on this slab or a like one), and most were first relaxed and ranked with a second learned potential. Such a start led DFT to the given form of [the starting surface]. This record's counts and times leave out that ranking, and the starts that weren't kept. Molecules' shapes and spins were searched with the learned potential OrbMol-v2. DFT relaxed the lowest one or few of each, and its own lowest is given. A lower form may exist.", "crystal": "The bulk crystal is NiCl₂ in the space group R-3m, relaxed in r²SCAN+rVV10, with a 7×7×7 mesh of k-points. It starts as a ferromagnet, and its largest moment in μB ends at 1.7 in HSE06-D3(BJ), 1.5 in RPBE, 1.4 in rev-vdW-DF2, 1.6 in r²SCAN+rVV10 and 1.7 in ωB97M-V."}, "known_errors": ["This sort of step hasn't been checked against measurements on surfaces.", "A search with twice the effort and another seed led DFT to a form of one of the changed surfaces over 0.1 eV lower in 11 of 46 repeated cases (by up to 1.33 eV). Those repeats were made without any deeper search. On halides, slabs with 1.5 to 2.1 times the atoms changed 12 cases' energies by 0.076 eV on average (2.1% of their mean size), and by at most 0.22. VASP, on the same structures and where it found the same total moments, changed 26 cases' energies by 0.035 eV on average (1.3% of their mean size), and by at most 0.18. A finer k-mesh changed 24 cases' energies by 0.007 eV on average (0.2% of their mean size), and by at most 0.08.", "With two or more ligands on the atom, one search alone can miss a far lower form. ", "Molecules and crystals passed our check of the changes between like cases, against measured or tabulated enthalpies, which include the vibrations that these energies lack. r²SCAN+rVV10's mean errors, with their shares of the enthalpies' mean size, were 0.17 eV (5%) for 19 sublimations of halides, 0.10 eV (9%) for 13 gaseous dimers and adducts, 0.31 eV (33%) for 9 gas reactions that each exchange two to four F for Cl (half of it from InF₃ alone) and 0.33 eV (35%) for 4 reactions that form gaseous acetylacetonates. In the first two groups its values mostly lie above the enthalpies. On r²SCAN+rVV10's structures the four shares were 4, 8, 50 and 52% in HSE06-D3(BJ); 11, 10, 39 and 46% in rev-vdW-DF2; 43, 42, 41 and 53% in RPBE; 4, 5, 35 and 24% in ωB97M-V.", "Energies are electronic ones, extrapolated to no smearing, with no zero-point, thermal or entropy terms and no spin–orbit coupling. They hold for this slab and coverage, and the slab's size wasn't varied for this case.", "These are differences between minima. No barrier was calculated, nor any decomposition of the ligands, and each gas is the one written molecule, though some would condense or form larger ones."], "values": [{"quantity": "energy to take up the last ligand", "definition": "[the surface with 1 CO on its Ni atom] + CO → [the surface with 2 CO on its Ni atom]", "eV": {"r²SCAN+rVV10": -0.82, "HSE06-D3(BJ)": -0.34, "rev-vdW-DF2": -1.23, "RPBE": -0.62}, "agreement": "The 3 methods with dispersion agree on the sign, and span 0.89 eV, or 109% of r²SCAN+rVV10's value. RPBE, without dispersion, has the same sign as r²SCAN+rVV10."}, {"quantity": "energy for the atom to leave with its ligands", "definition": "[the surface with 2 CO on its Ni atom] → [the surface without its Ni atom and 2 Cl] + NiCl₂(CO)₂", "eV": {"r²SCAN+rVV10": 1.43, "HSE06-D3(BJ)": 1.2, "rev-vdW-DF2": 1.2, "RPBE": -0.12}, "agreement": "The 3 methods with dispersion agree on the sign, and span 0.23 eV, or 16% of r²SCAN+rVV10's value. RPBE, without dispersion, has the opposite sign to r²SCAN+rVV10."}, {"quantity": "energy for the atom to leave as its plain halide", "definition": "[the starting surface] → [the surface without its Ni atom and 2 Cl] + NiCl₂", "eV": {"r²SCAN+rVV10": 1.54, "HSE06-D3(BJ)": 1.44, "rev-vdW-DF2": 1.03, "ωB97M-V": 1.49}}, {"quantity": "energy of the whole removal from this site", "definition": "[the starting surface] + 2 CO → [the surface without its Ni atom and 2 Cl] + NiCl₂(CO)₂", "eV": {"r²SCAN+rVV10": -0.49, "HSE06-D3(BJ)": 0.0, "rev-vdW-DF2": -1.27, "RPBE": -1.53, "ωB97M-V": 0.38}, "agreement": "The 4 methods with dispersion disagree on the sign, and span 1.65 eV, at least twice the size of r²SCAN+rVV10's value. RPBE, without dispersion, has the same sign as r²SCAN+rVV10."}, {"quantity": "energy of the whole removal from the bulk crystal", "definition": "[one Ni atom's share of the bulk crystal] + 2 CO → NiCl₂(CO)₂", "eV": {"r²SCAN+rVV10": 0.58, "HSE06-D3(BJ)": 1.12, "rev-vdW-DF2": -0.27, "RPBE": -0.77, "ωB97M-V": 1.51}, "agreement": "The 4 methods with dispersion disagree on the sign, and span 1.78 eV, at least twice the size of r²SCAN+rVV10's value. RPBE, without dispersion, has the opposite sign to r²SCAN+rVV10."}], "notes": ["For the surface with 1 CO on its Ni atom, a form whose total moment is 2 μB smaller lies only 0.16 eV higher in r²SCAN+rVV10. The other methods didn't calculate it.", "With 1 CO, the Ni atom has moved 3.8 Å from its place in the rebuilt surface.", "With 2 CO, a form with a ligand on a neighbouring atom may lie lower.", "With 2 CO, the Ni atom has moved 3.9 Å from its place in the rebuilt surface.", "In RPBE and rev-vdW-DF2 a slab has next to no gap where r²SCAN+rVV10 gives it one, so those values are less sure.", "RPBE's values are less sure, since the program warned of the starting surface (lower energy magnetic state)."], "states": {"about": "All of these are r²SCAN+rVV10's, unless a key names another method. An atom's number is its place in the cell, and a bonded neighbour is any atom within about 1.3 times the sum of the covalent radii. Atoms' moments are Hirshfeld's. A slab's gap and edges are those of the whole thin slab at its k-points, surface states and underside included, so they aren't the material's own. Where a molecule has no bound empty level, its LUMO is a state of its box. The dipole is the whole cell's, and is positive where its positive end is on top. Numbers differ from state to state. Positions are those of the reacting atom, its ligands and their bonded neighbours, or of the atoms around a vacancy, with the vacuum along +z.", "each": [{"state": "the starting surface", "formula": "Ni₂₅Cl₅₀", "other_starts_relaxed_by_dft_lie_higher_by_eV": [0.07], "bonded_neighbours_Å": {"Ni73": "Cl74 2.17, Cl75 2.17, Cl66 2.31, Cl57 2.39"}, "bonds_that_tie_it_to_the_surface_Å": {"Ni73": [2.17, 2.17, 2.31, 2.39]}, "bader_charges_e": {"Ni73": 1.08}, "moments_muB": {"cell": 50.0, "Ni73": 1.66, "sizes on the other Ni": "1.59 to 1.62"}, "gap_eV": {"r²SCAN+rVV10": 1.29, "HSE06-D3(BJ)": 3.14}, "band_edges_from_the_vacuum_eV": {"r²SCAN+rVV10": {"highest_filled": -6.88, "lowest_empty": -5.59}, "HSE06-D3(BJ)": {"highest_filled": -7.68, "lowest_empty": -4.53}}, "dipole_e_Å": -0.1, "positions_Å": "Cl57 4.58 16.04 13.82; Cl66 2.78 13.38 14.08; Ni73 3.72 14.78 15.66; Cl74 5.49 13.60 16.13; Cl75 1.97 15.98 16.12"}, {"state": "the surface with 1 CO on its Ni atom", "formula": "Ni₂₅COCl₅₀", "other_starts_relaxed_by_dft_lie_higher_by_eV": [0.0, 0.02, 0.16, 0.35, 0.39, 0.39], "bonded_neighbours_Å": {"Ni73": "C76 1.87, Cl75 2.17, Cl74 2.23, Cl61 2.29"}, "bonds_that_tie_it_to_the_surface_Å": {"Ni73": [2.17, 2.23, 2.29]}, "ligands'_bonds_to_metal_atoms_Å": ["CO: C76–Ni73 1.87"], "rise_from_its_starting_place_Å": 0.32, "bader_charges_e": {"Ni73": 1.07, "C76": 1.14, "sum over the ligands": 0.01}, "moments_muB": {"cell": 50.0, "Ni73": 1.53, "sizes on the other Ni": "1.59 to 1.62"}, "gap_eV": {"r²SCAN+rVV10": 0.74, "HSE06-D3(BJ)": 2.52}, "dipole_e_Å": 0.36}, {"state": "the surface with 2 CO on its Ni atom", "formula": "Ni₂₅C₂O₂Cl₅₀", "other_starts_relaxed_by_dft_lie_higher_by_eV": [0.0, 0.37, 0.37, 0.42, 0.61, 0.75, 0.98], "bonded_neighbours_Å": {"Ni73": "C78 1.77, C76 1.77, Cl75 2.20, Cl61 2.20, Cl74 2.53"}, "bonds_that_tie_it_to_the_surface_Å": {"Ni73": [2.2, 2.2, 2.53]}, "ligands'_bonds_to_metal_atoms_Å": ["CO: C76–Ni73 1.77", "CO: C78–Ni73 1.77"], "rise_from_its_starting_place_Å": 0.4, "bader_charges_e": {"Ni73": 0.89, "C76": 1.17, "C78": 1.17, "sum over the ligands": 0.1}, "moments_muB": {"cell": 48.0, "Ni73": 0.01, "sizes on the other Ni": "1.59 to 1.62"}, "gap_eV": {"r²SCAN+rVV10": 1.11, "HSE06-D3(BJ)": 2.8}, "band_edges_from_the_vacuum_eV": {"r²SCAN+rVV10": {"highest_filled": -6.11, "lowest_empty": -5.0}, "HSE06-D3(BJ)": {"highest_filled": -6.86, "lowest_empty": -4.06}}, "dipole_e_Å": 0.51, "positions_Å": "Cl61 5.10 13.51 16.05; Ni73 5.58 11.36 16.06; Cl74 5.52 11.27 13.53; Cl75 7.75 11.72 16.05; C76 6.03 9.67 16.32; O77 6.31 8.59 16.48; C78 3.85 11.14 16.32; O79 2.74 11.00 16.48"}, {"state": "CO", "formula": "CO", "bader_charges_e": {"C1": 1.21}}, {"state": "the surface without its Ni atom and 2 Cl", "formula": "Ni₂₄Cl₄₈", "other_starts_relaxed_by_dft_lie_higher_by_eV": [0.0], "bonded_neighbours_Å": {"Cl57": "Ni16 2.41, Ni22 2.41, Ni23 2.41", "Cl65": "Ni22 2.30, Ni23 2.30", "Ni22": "Cl64 2.30, Cl65 2.30, Cl46 2.32, Cl55 2.41, Cl57 2.41", "Ni23": "Cl60 2.30, Cl65 2.30, Cl48 2.32, Cl72 2.41, Cl57 2.41", "Cl72": "Ni19 2.41, Ni23 2.41, Ni24 2.41", "Ni24": "Cl60 2.30, Cl61 2.30, Cl58 2.32, Cl72 2.41, Cl59 2.41", "Ni19": "Cl53 2.38, Cl50 2.39, Cl51 2.39, Cl58 2.39, Cl48 2.39, Cl72 2.41"}, "moments_muB": {"cell": 48.0, "sizes on the other Ni": "1.59 to 1.62"}, "gap_eV": {"r²SCAN+rVV10": 1.77, "HSE06-D3(BJ)": 3.66}, "dipole_e_Å": -0.01, "positions_Å": "Ni19 12.09 2.51 11.15; Ni22 6.80 3.92 13.48; Ni23 9.66 1.99 13.48; Ni24 12.52 0.06 13.48; Cl57 9.17 4.35 13.55; Cl65 7.41 1.73 13.86; Cl72 12.03 2.42 13.55"}, {"state": "NiCl₂(CO)₂", "formula": "NiC₂O₂Cl₂", "other_starts_relaxed_by_dft_lie_higher_by_eV": [0.36], "bonded_neighbours_Å": {"Ni1": "C4 1.79, C6 1.79, Cl3 2.14, Cl2 2.14"}, "bader_charges_e": {"Ni1": 0.85, "Cl2": -0.47, "Cl3": -0.47, "C4": 1.17, "C6": 1.17}, "homo_lumo_gap_eV": {"r²SCAN+rVV10": 2.29, "HSE06-D3(BJ)": 4.23}, "positions_Å": "Ni1 7.99 8.50 9.00; Cl2 8.21 10.52 8.33; Cl3 7.78 6.49 9.67; C4 7.63 9.09 10.65; O5 7.40 9.46 11.69; C6 8.36 7.91 7.35; O7 8.58 7.54 6.31"}, {"state": "NiCl₂", "formula": "NiCl₂", "bonded_neighbours_Å": {"Ni1": "Cl3 2.04, Cl2 2.04"}, "bader_charges_e": {"Ni1": 0.99, "Cl3": -0.49}, "moments_muB": {"molecule": 2.0, "Ni1": 1.55, "Cl2": 0.22, "Cl3": 0.22}}]}, "run_times": ["r²SCAN+rVV10 relaxation in our DFT code, with the learned potential PET-MAD choosing the steps, 20 runs (72 to 79 atoms): 136 to 877 s each on 16 vCPUs (AMD EPYC, Intel Xeon, Intel Xeon 6975P-C).", "r²SCAN+rVV10 single point in our DFT code, with a search for lower electronic states, 20 runs (72 to 79 atoms): 109 to 700 s each on 16 vCPUs (AMD EPYC, AMD EPYC 9755, Intel Xeon).", "search for low forms with the learned potential PET-MAD and D3(BJ), 9 runs (72 to 79 atoms): 425 to 1,526 s each on 16 vCPUs (AMD EPYC, Intel Xeon).", "search for low forms with the learned potential PET-MAD and D3(BJ) (75 atoms): 799 s on 32 vCPUs (AMD EPYC).", "rev-vdW-DF2 single point in our DFT code, with a search for lower electronic states, 4 runs (72 to 79 atoms): 93 to 314 s each on 16 vCPUs (AMD EPYC, AMD EPYC 9755, Intel Xeon).", "RPBE single point in our DFT code, with a search for lower electronic states, 4 runs (72 to 79 atoms): 56 to 127 s each on 16 vCPUs (AMD EPYC, AMD EPYC 9755).", "HSE06-D3(BJ) single point in our DFT code, with a search for lower electronic states (75 atoms): 23 s on one H100.", "ωB97M-V single point in our DFT code, with a search for lower electronic states (75 atoms): 65 s on one H100.", "anneals by molecular dynamics, and relaxations with a learned potential, and not DFT, 4 runs (72 to 79 atoms): 84 to 123 s each on one shared H100.", "HSE06-D3(BJ) single point in our DFT code, with a search for lower electronic states, 3 runs (72 to 79 atoms): 20 to 27 s each on one H200.", "search for a molecule's low forms with the learned potential OrbMol-v2, 3 runs (3 to 7 atoms): 7 to 62 s each on 8 vCPUs (AMD EPYC).", "r²SCAN+rVV10 relaxation of a molecule in our DFT code, with the learned potential OrbMol-v2 choosing the steps, 4 runs (2 to 7 atoms): 11 to 130 s each on 16 vCPUs (AMD EPYC).", "r²SCAN+rVV10 single point of a molecule in our DFT code, with a search for lower electronic states, 3 runs (2 to 7 atoms): 36 to 88 s each on 8 vCPUs (AMD EPYC).", "rev-vdW-DF2 single point of a molecule in our DFT code, with a search for lower electronic states, 3 runs (2 to 7 atoms): 18 to 54 s each on 8 vCPUs (AMD EPYC).", "RPBE single point of a molecule in our DFT code, with a search for lower electronic states, 3 runs (2 to 7 atoms): 11 to 25 s each on 8 vCPUs (AMD EPYC).", "HSE06-D3(BJ) single point of a molecule in our DFT code, with a search for lower electronic states (2 atoms): 18 s on 8 vCPUs (AMD EPYC).", "ωB97M-V single point of a molecule in our DFT code, with a search for lower electronic states (2 atoms): 92 s on 8 vCPUs (AMD EPYC).", "ωB97M-V single point in our DFT code, with a search for lower electronic states (72 atoms): 67 s on one H200.", "r²SCAN+rVV10 single point of a molecule in our DFT code, with a search for lower electronic states (7 atoms): 67 s on 16 vCPUs (AMD EPYC).", "HSE06-D3(BJ) single point of a molecule in our DFT code, with a search for lower electronic states, 2 runs (3 to 7 atoms): 13 to 14 s each on one H200.", "ωB97M-V single point of a molecule in our DFT code, with a search for lower electronic states, 2 runs (3 to 7 atoms): 18 to 22 s each on one H200.", "r²SCAN+rVV10 single point of the bulk crystal in our DFT code, with a search for lower electronic states (3 atoms): 4 s on 16 vCPUs (AMD EPYC).", "rev-vdW-DF2 single point of the bulk crystal in our DFT code, with a search for lower electronic states (3 atoms): 5 s on 16 vCPUs (AMD EPYC).", "RPBE single point of the bulk crystal in our DFT code, with a search for lower electronic states (3 atoms): 4 s on 16 vCPUs (AMD EPYC).", "HSE06-D3(BJ) single point of the bulk crystal in our DFT code, with a search for lower electronic states (3 atoms): 46 s on 16 vCPUs (AMD EPYC).", "ωB97M-V single point of the bulk crystal in our DFT code, with a search for lower electronic states (3 atoms): 14 s on one H200."]}